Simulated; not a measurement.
{"formula": "Sr3SnS4", "space_group": "I4/mmm", "property": "electric field gradients and quadrupole couplings", "method": {"name": "r²SCAN+rVV10", "program": "dft", "known_error": "In our tests on 74 crystals, 83 quadrupole couplings of various elements lay typically 10% from the measured ones, and within 25% four times in five, though small ones can be far off."}, "notes": ["The gradients are for atoms at rest. Vzz is the tensor's principal value of largest size. A coupling is the size of eQVzz/h, for the isotope's tabulated quadrupole moment Q (Stone, IAEA, INDC(NDS)-0833, 2021). A site's number counts its element's sites in the structure's order.", "Spin–orbit coupling is left out, which can move the gradients at and beside Sn. In our tests it moved some heavy elements' by next to nothing, and Bi's in Bi₂Se₃ by over half.", "The remaining notes are on the crystal's structure and ground state.", "The gap in r²SCAN+rVV10 is typically 20 to 30% too narrow, by our tests.", "With spin–orbit coupling a gap in r²SCAN+rVV10 is usually too narrow, so it needn't be nearer the real one than the gap without."], "structure": {"cell": {"a": 5.963, "c": 11.948}, "sites": [["Sr", "2a", 0, 0, 0], ["Sr", "4d", 0, 0.5, 0.25], ["Sn", "2b", 0, 0, 0.5], ["S", "4c", 0, 0.5, 0], ["S", "4e", 0, 0, 0.2518]], "relaxed_in": "r²SCAN+rVV10", "starting_structure": "a calculated one from the Alexandria database"}, "values": {"sites": {"Sr1": {"Vzz_1e21_V_per_m2": 1.0, "asymmetry": 0.0, "isotope": "87Sr", "quadrupole_coupling_size_MHz": 7.34, "highest_NQR_line_MHz": 1.22}, "Sr2": {"Vzz_1e21_V_per_m2": 0.37, "asymmetry": 0.0, "isotope": "87Sr", "quadrupole_coupling_size_MHz": 2.7, "highest_NQR_line_MHz": 0.45}, "Sn": {"Vzz_1e21_V_per_m2": 1.95, "asymmetry": 0.0}, "S1": {"Vzz_1e21_V_per_m2": 8.12, "asymmetry": 0.0, "Vzz_axis": "at right angles to c (towards a neighbouring Sn)", "isotope": "33S", "quadrupole_coupling_size_MHz": 13.6, "highest_NQR_line_MHz": 6.82}, "S2": {"Vzz_1e21_V_per_m2": 3.83, "asymmetry": 0.0, "Vzz_axis": "along c (along its bonds to Sn and Sr)", "isotope": "33S", "quadrupole_coupling_size_MHz": 6.43, "highest_NQR_line_MHz": 3.21}}}, "ground_state": {"method": "r²SCAN+rVV10", "program": "dft", "energy_above_hull_meV_per_atom": 32, "magnetic_order": "none"}, "notes_on_the_results": {"notes": ["By Löwdin's projections, S1's p orbital along the axis of Vzz holds 1.45 electrons, and the two across it 1.66 each on average; S2's p orbital along the axis of Vzz holds 1.54 electrons, and the two across it 1.64 each on average. These counts move charge from anions to cations, so they compare only between sites with like neighbours, and to about 0.03 electron. In our tests such counts followed large changes of a gradient, but not always those of about 10%."]}, "run_times": {"this_property": ["r²SCAN+rVV10 single point with electric field gradients (8 atoms, 200 k-points): 12 s on 4 vCPUs (AMD EPYC).", "r²SCAN+rVV10 single point (8 atoms, 200 k-points): 10 s on 4 vCPUs (AMD EPYC).", "Together these used 88 vCPU-seconds."]}}